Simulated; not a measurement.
{"formula": "Ba2PdH4", "space_group": "Pnma", "property": "infrared spectrum", "method": {"name": "r²SCAN, from the harmonic vibrations at Γ and the Born charges", "program": "dft", "known_error": "In our tests of r²SCAN on 200 measured infrared and Raman lines of 41 crystals, half of the frequencies were within 1.6% and nine in ten within 7%, soft ones worst, but no intensity was compared with a measurement."}, "notes": ["By symmetry, the optical modes are 13Ag + 8B1g + 13B2g + 8B3g, seen in Raman spectra alone; 12B1u + 7B2u + 12B3u, seen in infrared spectra alone; and 8Au, seen in neither.", "Only a few kinds of bond are examined in naming a mode's motion, so it may also stretch others.", "The lines are at their harmonic, transverse frequencies. Stability away from Γ wasn't calculated. Intensities are areas, averaged over directions and for a mole of the formula as it's written. A relative one has the largest as 100, and is null where symmetry forbids the line. Brackets give the direction of the field that is absorbed. Only the main shares of the kinetic energy are given.", "The remaining notes are on the crystal's structure and ground state.", "The gap in r²SCAN is typically 20 to 30% too narrow, by our tests."], "caution": "Some of these results are doubtful; see the notes after them.", "structure": {"cell": {"a": 8.052, "b": 5.775, "c": 10.183}, "sites": [["Ba", "4c", 0.0131, 0.25, 0.1668], ["Ba", "4c", 0.3539, 0.25, 0.9034], ["Pd", "4c", 0.259, 0.25, 0.5804], ["H", "4c", 0.1715, 0.25, 0.4196], ["H", "4c", 0.4764, 0.25, 0.6112], ["H", "8d", 0.1787, 0.5048, 0.6561]], "relaxed_in": "r²SCAN", "starting_structure": "a calculated one from the Materials Project"}, "values": {"infrared_active_lines": 31, "strongest_line_cm-1": 422, "its_intensity_km_per_mol": 1037, "total_intensity_km_per_mol": 7766, "highest_polar_longitudinal_frequency_cm-1": 1333, "lines": [{"frequency_cm-1": 49, "symmetry": "B1u (∥ c)", "relative_intensity": 0, "raman_active": false, "kinetic_energy": "Ba 69%, Pd 30%"}, {"frequency_cm-1": 55, "symmetry": "Ag", "relative_intensity": null, "raman_active": true, "kinetic_energy": "Ba 69%, Pd 30%"}, {"frequency_cm-1": 56, "symmetry": "Au", "relative_intensity": null, "raman_active": false, "kinetic_energy": "Ba 50%, Pd 49%"}, {"frequency_cm-1": 63, "symmetry": "B3u (∥ a)", "relative_intensity": 0, "raman_active": false, "kinetic_energy": "Ba 94%"}, {"frequency_cm-1": 66, "symmetry": "Au", "relative_intensity": null, "raman_active": false, "kinetic_energy": "Ba 99%"}, {"frequency_cm-1": 66, "symmetry": "B1g", "relative_intensity": null, "raman_active": true, "kinetic_energy": "Ba 91%"}, {"frequency_cm-1": 68, "symmetry": "Ag", "relative_intensity": null, "raman_active": true, "kinetic_energy": "Ba 92%"}, {"frequency_cm-1": 69, "symmetry": "B3g", "relative_intensity": null, "raman_active": true, "kinetic_energy": "Ba 59%, Pd 41%"}, {"frequency_cm-1": 69, "symmetry": "B2g", "relative_intensity": null, "raman_active": true, "kinetic_energy": "Ba 93%"}, {"frequency_cm-1": 74, "symmetry": "B1g", "relative_intensity": null, "raman_active": true, "kinetic_energy": "Pd 74%, Ba 25%", "motion": "shifts PdH₄ groups"}, {"frequency_cm-1": 78, "symmetry": "Ag", "relative_intensity": null, "raman_active": true, "kinetic_energy": "Ba 88%"}, {"frequency_cm-1": 81, "symmetry": "B1u (∥ c)", "relative_intensity": 1, "raman_active": false, "kinetic_energy": "Ba 74%, Pd 26%"}, {"frequency_cm-1": 81, "symmetry": "B3u (∥ a)", "relative_intensity": 0, "raman_active": false, "kinetic_energy": "Ba 77%, Pd 23%"}, {"frequency_cm-1": 82, "symmetry": "B2g", "relative_intensity": null, "raman_active": true, "kinetic_energy": "Pd 73%, Ba 27%", "motion": "shifts PdH₄ groups"}, {"frequency_cm-1": 86, "symmetry": "B3g", "relative_intensity": null, "raman_active": true, "kinetic_energy": "Ba 77%, Pd 22%"}, {"frequency_cm-1": 86, "symmetry": "B2g", "relative_intensity": null, "raman_active": true, "kinetic_energy": "Ba 85%"}, {"frequency_cm-1": 86, "symmetry": "Ag", "relative_intensity": null, "raman_active": true, "kinetic_energy": "Pd 74%, Ba 26%", "motion": "shifts PdH₄ groups"}, {"frequency_cm-1": 90, "symmetry": "B2u (∥ b)", "relative_intensity": 5, "raman_active": false, "kinetic_energy": "Ba 59%, Pd 40%"}, {"frequency_cm-1": 94, "symmetry": "B3u (∥ a)", "relative_intensity": 1, "raman_active": false, "kinetic_energy": "Ba 51%, Pd 48%"}, {"frequency_cm-1": 95, "symmetry": "Au", "relative_intensity": null, "raman_active": false, "kinetic_energy": "Ba 50%, Pd 49%"}, {"frequency_cm-1": 95, "symmetry": "B2u (∥ b)", "relative_intensity": 6, "raman_active": false, "kinetic_energy": "Ba 69%, Pd 31%"}, {"frequency_cm-1": 96, "symmetry": "B1u (∥ c)", "relative_intensity": 7, "raman_active": false, "kinetic_energy": "Pd 69%, Ba 31%", "motion": "shifts PdH₄ groups"}, {"frequency_cm-1": 96, "symmetry": "B2g", "relative_intensity": null, "raman_active": true, "kinetic_energy": "Pd 66%, Ba 33%", "motion": "shifts PdH₄ groups"}, {"frequency_cm-1": 97, "symmetry": "B3g", "relative_intensity": null, "raman_active": true, "kinetic_energy": "Ba 63%, Pd 36%"}, {"frequency_cm-1": 98, "symmetry": "Ag", "relative_intensity": null, "raman_active": true, "kinetic_energy": "Pd 58%, Ba 41%", "motion": "shifts PdH₄ groups"}, {"frequency_cm-1": 99, "symmetry": "B3u (∥ a)", "relative_intensity": 4, "raman_active": false, "kinetic_energy": "Ba 65%, Pd 34%"}, {"frequency_cm-1": 106, "symmetry": "B3u (∥ a)", "relative_intensity": 3, "raman_active": false, "kinetic_energy": "Pd 60%, Ba 39%", "motion": "shifts PdH₄ groups"}, {"frequency_cm-1": 106, "symmetry": "B2g", "relative_intensity": null, "raman_active": true, "kinetic_energy": "Ba 80%, Pd 19%"}, {"frequency_cm-1": 109, "symmetry": "B1u (∥ c)", "relative_intensity": 1, "raman_active": false, "kinetic_energy": "Ba 55%, Pd 45%"}, {"frequency_cm-1": 112, "symmetry": "Ag", "relative_intensity": null, "raman_active": true, "kinetic_energy": "Ba 82%, Pd 18%"}, {"frequency_cm-1": 113, "symmetry": "B1g", "relative_intensity": null, "raman_active": true, "kinetic_energy": "Ba 83%, Pd 17%"}, {"frequency_cm-1": 119, "symmetry": "B1u (∥ c)", "relative_intensity": 0, "raman_active": false, "kinetic_energy": "Ba 99%"}, {"frequency_cm-1": 119, "symmetry": "B2g", "relative_intensity": null, "raman_active": true, "kinetic_energy": "Ba 81%, Pd 19%"}, {"frequency_cm-1": 374, "symmetry": "B2u (∥ b)", "relative_intensity": 5, "raman_active": false, "kinetic_energy": "H 100%", "motion": "turns PdH₄ groups"}, {"frequency_cm-1": 375, "symmetry": "Ag", "relative_intensity": null, "raman_active": true, "kinetic_energy": "H 99%"}, {"frequency_cm-1": 381, "symmetry": "B3g", "relative_intensity": null, "raman_active": true, "kinetic_energy": "H 100%", "motion": "turns PdH₄ groups"}, {"frequency_cm-1": 393, "symmetry": "B1g", "relative_intensity": null, "raman_active": true, "kinetic_energy": "H 100%", "motion": "turns PdH₄ groups"}, {"frequency_cm-1": 402, "symmetry": "Au", "relative_intensity": null, "raman_active": false, "kinetic_energy": "H 99%", "motion": "turns PdH₄ groups"}, {"frequency_cm-1": 409, "symmetry": "B1u (∥ c)", "relative_intensity": 85, "raman_active": false, "kinetic_energy": "H 99%", "motion": "bends PdH₄ groups"}, {"frequency_cm-1": 422, "symmetry": "B3u (∥ a)", "relative_intensity": 100, "raman_active": false, "kinetic_energy": "H 99%", "motion": "bends PdH₄ groups"}, {"frequency_cm-1": 434, "symmetry": "B2g", "relative_intensity": null, "raman_active": true, "kinetic_energy": "H 100%", "motion": "turns PdH₄ groups"}, {"frequency_cm-1": 452, "symmetry": "B1u (∥ c)", "relative_intensity": 23, "raman_active": false, "kinetic_energy": "H 99%", "motion": "bends PdH₄ groups"}, {"frequency_cm-1": 470, "symmetry": "Au", "relative_intensity": null, "raman_active": false, "kinetic_energy": "H 100%", "motion": "turns PdH₄ groups"}, {"frequency_cm-1": 480, "symmetry": "Ag", "relative_intensity": null, "raman_active": true, "kinetic_energy": "H 100%", "motion": "bends PdH₄ groups"}, {"frequency_cm-1": 485, "symmetry": "B3g", "relative_intensity": null, "raman_active": true, "kinetic_energy": "H 100%", "motion": "turns PdH₄ groups"}, {"frequency_cm-1": 486, "symmetry": "B2g", "relative_intensity": null, "raman_active": true, "kinetic_energy": "H 100%", "motion": "bends PdH₄ groups"}, {"frequency_cm-1": 488, "symmetry": "B3u (∥ a)", "relative_intensity": 17, "raman_active": false, "kinetic_energy": "H 100%", "motion": "turns PdH₄ groups"}, {"frequency_cm-1": 494, "symmetry": "B2u (∥ b)", "relative_intensity": 62, "raman_active": false, "kinetic_energy": "H 100%", "motion": "bends PdH₄ groups"}, {"frequency_cm-1": 499, "symmetry": "B1u (∥ c)", "relative_intensity": 37, "raman_active": false, "kinetic_energy": "H 100%", "motion": "turns PdH₄ groups"}, {"frequency_cm-1": 501, "symmetry": "B2u (∥ b)", "relative_intensity": 38, "raman_active": false, "kinetic_energy": "H 100%", "motion": "turns PdH₄ groups"}, {"frequency_cm-1": 504, "symmetry": "B1g", "relative_intensity": null, "raman_active": true, "kinetic_energy": "H 100%", "motion": "turns PdH₄ groups"}, {"frequency_cm-1": 509, "symmetry": "B1g", "relative_intensity": null, "raman_active": true, "kinetic_energy": "H 100%", "motion": "bends PdH₄ groups"}, {"frequency_cm-1": 523, "symmetry": "Au", "relative_intensity": null, "raman_active": false, "kinetic_energy": "H 100%", "motion": "bends PdH₄ groups"}, {"frequency_cm-1": 524, "symmetry": "B3g", "relative_intensity": null, "raman_active": true, "kinetic_energy": "H 100%", "motion": "bends PdH₄ groups"}, {"frequency_cm-1": 537, "symmetry": "B2g", "relative_intensity": null, "raman_active": true, "kinetic_energy": "H 100%", "motion": "bends PdH₄ groups"}, {"frequency_cm-1": 538, "symmetry": "Ag", "relative_intensity": null, "raman_active": true, "kinetic_energy": "H 99%", "motion": "bends PdH₄ groups"}, {"frequency_cm-1": 540, "symmetry": "B3u (∥ a)", "relative_intensity": 24, "raman_active": false, "kinetic_energy": "H 99%", "motion": "bends PdH₄ groups"}, {"frequency_cm-1": 544, "symmetry": "B2u (∥ b)", "relative_intensity": 61, "raman_active": false, "kinetic_energy": "H 100%", "motion": "bends PdH₄ groups"}, {"frequency_cm-1": 549, "symmetry": "Au", "relative_intensity": null, "raman_active": false, "kinetic_energy": "H 100%", "motion": "bends PdH₄ groups"}, {"frequency_cm-1": 553, "symmetry": "Ag", "relative_intensity": null, "raman_active": true, "kinetic_energy": "H 100%", "motion": "bends PdH₄ groups"}, {"frequency_cm-1": 555, "symmetry": "B1g", "relative_intensity": null, "raman_active": true, "kinetic_energy": "H 100%", "motion": "bends PdH₄ groups"}, {"frequency_cm-1": 563, "symmetry": "B3u (∥ a)", "relative_intensity": 19, "raman_active": false, "kinetic_energy": "H 100%", "motion": "bends PdH₄ groups"}, {"frequency_cm-1": 567, "symmetry": "B3g", "relative_intensity": null, "raman_active": true, "kinetic_energy": "H 100%", "motion": "bends PdH₄ groups"}, {"frequency_cm-1": 594, "symmetry": "B2g", "relative_intensity": null, "raman_active": true, "kinetic_energy": "H 100%", "motion": "bends PdH₄ groups"}, {"frequency_cm-1": 603, "symmetry": "B1u (∥ c)", "relative_intensity": 0, "raman_active": false, "kinetic_energy": "H 100%", "motion": "bends PdH₄ groups"}, {"frequency_cm-1": 1207, "symmetry": "B2g", "relative_intensity": null, "raman_active": true, "kinetic_energy": "H 99%", "motion": "stretches Pd–H antisymmetrically"}, {"frequency_cm-1": 1210, "symmetry": "B1u (∥ c)", "relative_intensity": 18, "raman_active": false, "kinetic_energy": "H 99%", "motion": "stretches Pd–H antisymmetrically"}, {"frequency_cm-1": 1211, "symmetry": "Ag", "relative_intensity": null, "raman_active": true, "kinetic_energy": "H 99%", "motion": "stretches Pd–H antisymmetrically"}, {"frequency_cm-1": 1214, "symmetry": "B3u (∥ a)", "relative_intensity": 67, "raman_active": false, "kinetic_energy": "H 99%", "motion": "stretches Pd–H antisymmetrically"}, {"frequency_cm-1": 1225, "symmetry": "Ag", "relative_intensity": null, "raman_active": true, "kinetic_energy": "H 100%", "motion": "stretches Pd–H antisymmetrically"}, {"frequency_cm-1": 1244, "symmetry": "Au", "relative_intensity": null, "raman_active": false, "kinetic_energy": "H 99%", "motion": "stretches Pd–H antisymmetrically"}, {"frequency_cm-1": 1245, "symmetry": "B2g", "relative_intensity": null, "raman_active": true, "kinetic_energy": "H 100%", "motion": "stretches Pd–H antisymmetrically"}, {"frequency_cm-1": 1246, "symmetry": "B2u (∥ b)", "relative_intensity": 95, "raman_active": false, "kinetic_energy": "H 99%", "motion": "stretches Pd–H antisymmetrically"}, {"frequency_cm-1": 1247, "symmetry": "B1g", "relative_intensity": null, "raman_active": true, "kinetic_energy": "H 99%", "motion": "stretches Pd–H antisymmetrically"}, {"frequency_cm-1": 1249, "symmetry": "B3g", "relative_intensity": null, "raman_active": true, "kinetic_energy": "H 100%", "motion": "stretches Pd–H antisymmetrically"}, {"frequency_cm-1": 1252, "symmetry": "B3u (∥ a)", "relative_intensity": 8, "raman_active": false, "kinetic_energy": "H 100%", "motion": "stretches Pd–H antisymmetrically"}, {"frequency_cm-1": 1254, "symmetry": "B1u (∥ c)", "relative_intensity": 52, "raman_active": false, "kinetic_energy": "H 100%", "motion": "stretches Pd–H antisymmetrically"}, {"frequency_cm-1": 1321, "symmetry": "B3u (∥ a)", "relative_intensity": 4, "raman_active": false, "kinetic_energy": "H 100%", "motion": "stretches Pd–H symmetrically"}, {"frequency_cm-1": 1328, "symmetry": "Ag", "relative_intensity": null, "raman_active": true, "kinetic_energy": "H 100%", "motion": "stretches Pd–H symmetrically"}, {"frequency_cm-1": 1332, "symmetry": "B1u (∥ c)", "relative_intensity": 3, "raman_active": false, "kinetic_energy": "H 100%", "motion": "stretches Pd–H symmetrically"}, {"frequency_cm-1": 1343, "symmetry": "B2g", "relative_intensity": null, "raman_active": true, "kinetic_energy": "H 100%", "motion": "stretches Pd–H symmetrically"}]}, "ground_state": {"method": "r²SCAN", "program": "dft", "energy_above_hull_meV_per_atom": 0, "magnetic_order": "none"}, "notes_on_the_results": {"notes": ["The second strongest line, at 1246 cm⁻¹, is 95% as strong as the strongest, so a small error could make them change places.", "The Born charges, as means over directions and each element's atoms, are 2.30 for Ba, −1.43 for Pd and −0.79 for H. A line's dipole needn't follow from the mean Born charges, since their principal values run from −1.79 to −1.17 for Pd."]}, "run_times": {"this_property": ["r²SCAN DFPT Γ-point phonons, permittivity and Born charges with their ground state (28 atoms, 36 k-points, further k-points of its own for the field's response): 63 s on 16 vCPUs (AMD EPYC)."]}}